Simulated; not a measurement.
{"material": "amorphous Ti₄₃La₃₁Ta₂₁Nb₅ oxide", "family": "optical oxide films and glasses", "design": {"base": "Ti", "second": "Nb", "second_percent": 5, "third": "Ta", "third_percent": 21, "fourth": "La", "fourth_percent": 31}, "nominal_atomic_percent": {"La": 10.42, "Nb": 1.68, "O": 66.39, "Ta": 7.06, "Ti": 14.45}, "method": "One cell of this glass, which learned potentials quenched from the melt and DFT then relaxed. One cell's values scatter about the glass's. Springs kept the hot anions from pairing. So fast a quench leaves more disorder than a real glass has, and the composition may really crystallise or unmix. VASP then calculated the cells in r²SCAN+rVV10 at one k-point, without spin. A cell counts as relaxed if no force is over 0.15 eV/Å. A learned potential proposes how the ions follow a strain or a field, and directions in which it slides are pinned. That can leave one cell's modulus a fifth too high. The moduli are Voigt's averages, an upper bound. Neighbours are counted within 1.32 times the cation's usual distance to its three nearest anions, and their means are over the cations. The mean bond length averages each kind of bond's median. The formation energy is from the elements' crystals and molecules, whose runs had their own cutoff and k-meshes, with no correction. The electrons' responses are plain r²SCAN's. The spectrum is of independent electrons on a finer mesh, with the empty bands raised by HSE06's shift. Tauc's line is fitted where α is 30,000 to 200,000 per cm, and no gap is given where it ends well below the cells' lowest transitions. The index is at 633 nm, from ε∞ in a finite field, with that spectrum's dispersion.", "check_against_measurements": {"summary": "Against measurements on dense films and bulk glasses of oxides and oxynitrides, this method's mean error, and its root-mean-square error in a change, were: density 1% low and 5% (45 cases); Young's modulus 18% low and 21% (29 cases); index 1% high and 3% (34 cases); dielectric constant κ 3% low and 37% (76 cases); Tauc gap 13% low and 23% (31 cases, and 1 with no value). Over amorphous materials of all sorts, they were 1% high and 2% for 50 bond lengths, and 1% high and 13% for 53 coordination numbers. No formation energy or thermal conductivity was compared.", "properties": {"density": {"bar": "met", "least_change_taken_as_resolved": "12%"}, "Young's modulus": {"bar": "missed, with an error in a change of 21% (23% among films), against a bar of 11% and 64% for predicting no change", "least_change_taken_as_resolved": "26%"}, "refractive index": {"bar": "missed, with an error in a change of 4.1% among films, against a bar of 3.5% and 19% for predicting no change", "least_change_taken_as_resolved": "7%"}, "dielectric constant κ": {"bar": "missed, with an error in a change of 37% (45% among films), against a bar of 15% and 90% for predicting no change", "least_change_taken_as_resolved": "57%"}, "Tauc gap": {"bar": "missed, with an error in a change of 23%, against a bar of 9% and 39% for predicting no change", "least_change_taken_as_resolved": "26%"}, "mean bond length": {"bar": "missed, with an error in a change of 2.7% among films, against a bar of 2% and 22% for predicting no change", "least_change_taken_as_resolved": "4%"}, "mean coordination number": {"bar": "missed, with an error in a change of 13% (15% among films), against a bar of 10% and 69% for predicting no change", "least_change_taken_as_resolved": "17%"}}}, "known_limit": "In the comparison with measurements, five of nine films with much La or Zr had a calculated κ of 1.6 to 1.8 times the measured one, though two of LaLuO₃ had a third too little. So a rise in κ that comes from adding either may not be real.", "atoms_in_the_cell": {"La": 11, "Nb": 2, "O": 67, "Ta": 7, "Ti": 14}, "density_g_per_cm3": 5.635, "youngs_modulus_gpa": 86.91, "mean_coordination": 6.029, "mean_bond_length_angstrom": 2.156, "formation_energy_ev_per_atom": -3.411, "static_dielectric_constant": 20.893, "refractive_index": 2.137, "tauc_gap_ev": 4.509, "bulk_modulus_gpa": 84.846, "shear_modulus_gpa": 32.691, "electronic_dielectric_constant": 4.378, "hse06_gap_between_levels_at_gamma_ev": 4.563, "failures": [], "structure_from_the_learned_potential": {"cubic_cell_side_angstrom": 11.204, "positions_angstrom": {"La": [[1.689, 7.908, 5.446], [5.472, 7.705, 5.49], [7.755, 1.15, 7.231], [4.688, 6.41, 9.044], [8.37, 7.239, 11.081], [3.688, 10.805, 0.924], [1.992, 7.648, 1.206], [2.843, 3.181, 1.22], [0.536, 0.237, 7.037], [6.399, 3.934, 4.108], [10.456, 3.88, 6.692]], "Nb": [[1.268, 11.111, 3.565], [9.95, 2.577, 2.924]], "O": [[6.687, 3.356, 0.229], [10.61, 0.017, 9.248], [4.862, 4.597, 2.297], [2.979, 0.776, 2.955], [0.327, 8.81, 9.236], [7.917, 10.225, 8.741], [6.888, 4.908, 9.353], [3.177, 7.354, 3.41], [3.71, 9.259, 5.504], [5.64, 10.159, 2.805], [11.045, 1.04, 3.099], [7.133, 9.139, 0.788], [3.342, 6.438, 6.973], [8.233, 5.369, 3.738], [9.954, 9.44, 7.097], [9.883, 0.684, 0.672], [5.775, 9.803, 7.167], [8.862, 5.752, 6.854], [7.85, 1.641, 9.921], [9.26, 7.528, 2.122], [4.243, 5.02, 10.915], [3.059, 3.355, 3.707], [5.516, 10.78, 10.296], [7.285, 0.229, 5.037], [1.644, 9.777, 2.337], [10.242, 7.39, 4.859], [10.122, 2.948, 10.473], [1.579, 4.148, 7.081], [8.102, 2.214, 3.063], [9.448, 7.525, 8.808], [4.49, 0.722, 6.113], [1.967, 5.519, 4.815], [11.179, 4.936, 9.029], [4.127, 8.923, 8.73], [5.683, 1.733, 8.637], [7.915, 7.963, 5.632], [6.36, 6.576, 0.939], [6.502, 7.894, 9.468], [1.923, 1.063, 5.185], [3.093, 0.496, 8.147], [4.257, 8.438, 1.059], [3.426, 3.375, 8.778], [9.924, 1.595, 6.636], [7.008, 3.491, 6.293], [1.475, 1.243, 0.326], [5.396, 1.731, 3.652], [8.48, 10.56, 2.71], [6.077, 6.108, 7.127], [4.501, 1.757, 0.285], [2.236, 5.422, 1.865], [2.026, 9.518, 7.369], [2.258, 9.605, 10.799], [3.955, 3.105, 6.133], [4.602, 5.407, 4.836], [8.993, 4.946, 11.145], [0.184, 6.912, 7.146], [0.651, 10.02, 4.908], [2.128, 7.058, 9.477], [0.794, 2.104, 8.798], [10.797, 3.737, 1.666], [9.398, 9.437, 10.911], [6.994, 0.629, 1.052], [8.643, 3.502, 8.252], [6.658, 7.651, 3.41], [1.418, 4.01, 10.783], [10.322, 3.473, 4.393], [11.101, 6.537, 11.079]], "Ta": [[0.194, 6.878, 9.09], [6.855, 0.368, 3.293], [3.632, 1.802, 4.595], [8.151, 3.518, 10.106], [8.556, 7.152, 3.739], [11.1, 1.3, 10.582], [9.498, 7.651, 6.631]], "Ti": [[5.669, 4.899, 0.701], [3.076, 4.889, 6.108], [5.892, 8.392, 1.818], [9.651, 9.607, 9.121], [3.934, 10.254, 6.99], [3.268, 5.556, 3.385], [1.646, 3.659, 8.905], [2.297, 8.946, 9.16], [6.135, 9.548, 9.0], [8.426, 10.65, 0.943], [10.901, 4.636, 0.009], [4.137, 1.928, 7.764], [7.34, 4.861, 7.462], [6.059, 1.321, 10.656]]}}, "structure_relaxed_by_dft": {"cubic_cell_side_angstrom": 11.165, "positions_angstrom": {"La": [[1.706, 7.884, 5.426], [5.43, 7.692, 5.397], [7.697, 1.117, 7.208], [4.656, 6.403, 9.002], [8.341, 7.223, 11.048], [3.7, 10.779, 0.931], [2.041, 7.584, 1.137], [2.763, 3.16, 1.265], [0.491, 0.234, 7.002], [6.413, 3.9, 4.059], [10.354, 3.886, 6.595]], "Nb": [[1.294, 10.999, 3.562], [9.927, 2.446, 2.848]], "O": [[6.634, 3.334, 0.197], [10.565, 0.034, 9.248], [4.836, 4.565, 2.282], [2.967, 0.769, 2.94], [0.337, 8.811, 9.201], [7.881, 10.201, 8.771], [6.816, 4.886, 9.301], [3.404, 7.328, 3.398], [3.709, 9.283, 5.469], [5.617, 10.056, 2.843], [11.027, 0.917, 3.055], [7.09, 9.114, 0.791], [3.287, 6.441, 6.928], [8.303, 5.276, 3.803], [9.882, 9.458, 7.099], [9.801, 0.801, 0.712], [5.772, 9.831, 7.174], [8.803, 5.767, 6.872], [7.839, 1.607, 9.934], [9.246, 7.453, 2.107], [4.155, 5.063, 10.89], [3.04, 3.342, 3.712], [5.485, 10.781, 10.26], [7.273, 0.193, 5.042], [1.716, 9.626, 2.383], [10.227, 7.356, 4.856], [10.075, 2.965, 10.373], [1.501, 4.126, 6.995], [8.069, 2.156, 3.06], [9.424, 7.526, 8.798], [4.527, 0.764, 6.124], [1.979, 5.553, 4.764], [11.129, 4.936, 8.966], [4.128, 8.888, 8.697], [5.667, 1.818, 8.648], [7.894, 7.947, 5.579], [6.318, 6.529, 0.91], [6.486, 7.854, 9.443], [1.945, 0.989, 5.183], [3.118, 0.525, 8.153], [4.271, 8.401, 0.966], [3.406, 3.484, 8.68], [9.858, 1.596, 6.627], [6.951, 3.479, 6.248], [1.461, 1.218, 0.358], [5.384, 1.696, 3.64], [8.463, 10.508, 2.688], [6.029, 6.117, 7.071], [4.453, 1.8, 0.293], [2.213, 5.426, 1.902], [2.041, 9.525, 7.34], [2.257, 9.629, 10.752], [3.905, 3.092, 6.111], [4.609, 5.337, 4.848], [8.934, 4.924, 11.111], [0.18, 6.931, 7.124], [0.626, 9.954, 4.922], [2.132, 7.063, 9.483], [0.82, 2.088, 8.78], [10.787, 3.65, 1.627], [9.382, 9.429, 10.915], [6.908, 0.62, 1.094], [8.577, 3.476, 8.189], [6.652, 7.514, 3.372], [1.389, 3.99, 10.729], [10.377, 3.309, 4.316], [11.06, 6.518, 11.044]], "Ta": [[0.198, 6.868, 9.082], [6.83, 0.334, 3.294], [3.625, 1.782, 4.587], [8.114, 3.499, 10.039], [8.562, 7.082, 3.74], [11.063, 1.326, 10.547], [9.463, 7.653, 6.626]], "Ti": [[5.609, 4.874, 0.669], [3.034, 4.873, 6.079], [5.861, 8.337, 1.815], [9.615, 9.589, 9.11], [3.939, 10.261, 6.972], [3.337, 5.544, 3.373], [1.614, 3.679, 8.842], [2.294, 8.957, 9.126], [6.102, 9.517, 9.001], [8.39, 10.645, 0.927], [10.837, 4.607, 0.017], [4.126, 1.972, 7.748], [7.268, 4.856, 7.425], [6.023, 1.363, 10.638]]}}, "run_times": ["melt and quench on the learned potential PET-MAD-S 1.6 (with VASP's single points, to correct its pressure), 6 runs (98 to 104 atoms): 4,881 to 13,290 s each on 4 vCPUs (Intel Xeon).", "r²SCAN+rVV10 relaxation in VASP, 6 runs (98 to 104 atoms): 1,000 to 2,922 s each on 16 vCPUs (AMD EPYC, Intel Xeon).", "r²SCAN response to a field in VASP, 4 runs (98 to 104 atoms): 3,378 to 5,122 s each on 16 vCPUs (AMD EPYC).", "r²SCAN+rVV10 force constants in VASP, 4 runs (98 to 104 atoms): 697 to 1,717 s each on 16 vCPUs (AMD EPYC, Intel Xeon).", "r²SCAN+rVV10 elastic constants in VASP, with no result: 1,606 s on 16 vCPUs (Intel Xeon).", "HSE06 levels in VASP, 4 runs (98 to 104 atoms): 271 to 594 s each on 16 vCPUs (AMD EPYC, Intel Xeon).", "r²SCAN optical spectrum in VASP, 4 runs (98 to 104 atoms): 1,117 to 1,932 s each on 16 vCPUs (AMD EPYC).", "r²SCAN response to a field in VASP (again, by damped steps, as the Born charges had missed their sum rule) (98 atoms): 1,943 s on 16 vCPUs (Intel Xeon).", "r²SCAN+rVV10 elastic constants in VASP, 5 runs (98 to 104 atoms): 1,268 to 4,589 s each on 16 vCPUs (AMD EPYC, Intel Xeon)."]}